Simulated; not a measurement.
{"formula": "NaPrTe2", "space_group": "Fd-3m", "property": "point defect", "of": {"defect": "Pr on Na's site"}, "method": {"name": "DD-RSH-CAM supercell at one k-point, with the atoms held where r²SCAN+rVV10 left them after a search in PBEsol, and corrected for its size, with the 4f electrons of Pr held in the core, as many as Pr³⁺ has", "program": "VASP 6.6.1, with our DFT code for the band gap and the permittivities, and pydefect 0.10.1 for the correction", "known_error": "This sort of defect wasn't checked systematically, but donors' levels deeper than 0.1 eV were 0.4 eV from measured ones on average, and anion vacancies' 0.2 eV; any level at which the 4f shell of Pr gains or loses an electron is missing, and so is any charge that needs one."}, "notes": ["Charges from +2 to −4 were calculated, in a supercell of 64 atoms whose images lie 12.9 Å apart. There, at one mean-value k-point, away from Γ, VASP relaxed 24 defect structures with PBEsol, and then, with r²SCAN+rVV10, the best at each charge that the defect held. A relaxation stops, often at its first step in the second functional, once it is predicted to gain under 4 meV more in the first or 8 meV in the second, and that gain is counted. One that runs out of steps may have up to 50 meV left. The size correction (after Kumagai and Oba) uses a static permittivity of 15.7.", "The remaining notes are on the crystal's structure and ground state.", "Pr is calculated as trivalent, with its 4f electrons held in the core, so their moment and levels are left out. Its PAW file is pslibrary's, regenerated with an added f projector that was set by agreement with VASP.", "The gap in r²SCAN+rVV10 is typically 20 to 30% too narrow, by our tests.", "With spin–orbit coupling a gap in r²SCAN+rVV10 is usually too narrow, so it needn't be nearer the real one than the gap without.", "The ground state's values with spin–orbit coupling are our DFT code's without it, plus the changes that VASP finds in r²SCAN, since our DFT code can't add it with our PAW files that hold 4f electrons in the core."], "caution": "Some of these results are doubtful; see the notes after them.", "structure": {"origin_choice": 2, "cell": {"a": 12.869}, "sites": [["Na", "16c", 0, 0, 0], ["Pr", "16d", 0.5, 0.5, 0.5], ["Te", "32e", 0.2516, 0.2516, 0.2516]], "relaxed_in": "r²SCAN+rVV10", "starting_structure": "a measured one from the Crystallography Open Database"}, "values": {"stable_charges": null, "transition_levels": null}, "ground_state": {"method": "r²SCAN+rVV10", "program": "our DFT code", "energy_above_hull_meV_per_atom": 0, "magnetic_order_without_4f_moments": "none"}, "notes_on_the_results": {"notes": ["VASP then ran DD-RSH-CAM on five of the defect's structures and on the perfect cell, with the atoms held. Those are the states that were stable in r²SCAN or might become so, and the hybrid hasn't tested any other charge. The valence-band top is the perfect cell's highest level, moved by r²SCAN's step from its k-point to the true top, and the gap of 1.9 eV is DD-RSH-CAM's by our DFT code. These values leave out spin–orbit coupling, which narrows the ground state's gap by 0.29 eV. The 4f electrons of Pr are held in the core, so any band edge, level or trapping that they would bring is left out. DD-RSH-CAM's share of exact exchange falls from 100% at short range to 14% at long range, which is the inverse of the crystal's electronic permittivity, and is half way between at 0.4 Å.", "Its levels in DD-RSH-CAM aren't settled, since at a charge of +1 and 0 a carrier has a wide orbital, which in so small a cell gains up to 0.2 eV too much by exchange with itself.", "Counting from the valence-band top, the study from r²SCAN+rVV10's energies, in HSE06's gap of 1.6 eV, has (+2/+1) at 1.49 eV; (+1/0) not settled. That puts (+2/+1) 0.14 eV below HSE06's conduction-band bottom.", "These further numbers aren't settled. By DD-RSH-CAM's own states, at +2, +1, 0, −1 and −2, (+2/+1) lies 0.36 eV below the conduction-band bottom, and (+1/0) lies 0.23 eV below the conduction-band bottom. The energy of so spread an electron depends on the cell. At its one k-point, the perfect crystal's lowest empty level lies 0.25 eV above the conduction-band bottom, and the electron gains up to 0.20 eV by exchange with itself.", "The remaining notes are on the crystal's structure and ground state.", "The ground state's band edges weren't searched for again with spin–orbit coupling, so its gap with that may be too wide."]}, "run_times": {"this_property": ["Our DFT code, r²SCAN DFPT permittivity and Born charges with their ground state (16 atoms, 4×4×4 k-mesh, 6×6×6 k-mesh for the field's response in a reduced basis): 5.9 min on 16 vCPUs (AMD EPYC).", "Our DFT code, RPA@r²SCAN dielectric matrix at one q-point with its ground state (16 atoms, 1 k-point, 2,223 empty bands, 100 eV screening cutoff): 1.7 min on 16 vCPUs (Intel Xeon).", "Our DFT code, DD-RSH-CAM single point (16 atoms, 3×3×3 k-mesh): 62 s on 16 vCPUs (Intel Xeon).", "Our DFT code, r²SCAN single point, 2 runs (16 atoms): 5 s (16 k-points) and 10 s (4×4×4 k-mesh) on 4 vCPUs.", "Our DFT code, r²SCAN single point with band energies, 3 runs (16 atoms): from 9 s (16 k-points, bands at 2 k-points) to 35 s (16 k-points, bands at 22 k-points) on 4 vCPUs (Intel Xeon), summing to 59 s.", "Our DFT code, HSE06 single point (16 atoms, 3×3×3 k-mesh): 66 s on 16 vCPUs (Intel Xeon).", "Our DFT code, r²SCAN DFPT Γ-point phonons, permittivity and Born charges with their ground state (16 atoms, 4×4×4 k-mesh, 6×6×6 k-mesh for the field's response in a reduced basis): 2.1 min on one H100 GPU.", "pydefect, finite-size charge corrections, 32 runs: 2 to 3 s each on 4 vCPUs, summing to 65 s.", "Its runs, timed or not, include those on the perfect crystal, and the semilocal search for the defect's structures."]}}